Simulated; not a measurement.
{"formula": "La(SH)S", "space_group": "P2_1/m", "property": "relaxed structure and formation energy", "method": {"name": "r²SCAN", "program": "dft", "known_error": "On compounds other than oxides and halides in our tests, it missed measured formation enthalpies by 0.06 eV per atom and volumes by 1.6% on average. Its competing phases and elements may have used any of our builds. Put on one zero, their energies agreed within 0.13 meV per atom in nine of ten, but about one magnetic run in fifty ended in another state."}, "notes": ["A learned potential took the relaxation's first steps, and DFT finished it. No distortion of lower symmetry was looked for, except any that an order of spins or orbitals brings, so the crystal may be unstable against one.", "The hull is built from a list of measured and predicted phases of these elements, in the same method. Most of those were relaxed by a learned potential and then loosely by DFT, which in a few left the potential's cell as it was.", "The formation energy leaves out zero-point energy, which matters with so much hydrogen.", "A label such as S1 counts that element's sites, in the structure's order.", "The formation energy is relative to double hcp La, H₂ molecules and orthorhombic S₈.", "Our list of phases has no other structure of this formula, so none was compared.", "The gap in r²SCAN is typically 20 to 30% too narrow, by our tests."], "caution": "Some of these results are doubtful; see the notes after them.", "values": {"formation_energy_eV_per_atom": -1.643, "energy_above_hull_meV_per_atom": 6, "cohesive_energy_eV_per_atom": 4.69, "band_gap_eV": 2.8, "gap_is_direct": false, "least_direct_gap_eV": 2.83, "density_g_per_cm3": 3.78, "volume_Å3_per_atom": 22.41, "magnetic_order": "none", "dimensions_of_bonding": 3, "is_polar": false, "nearest_neighbours_Å": {"H–S": 1.34, "La–S": 2.88}, "neighbours": {"La": "7 S at 2.88 to 3.07 Å", "H": "1 S at 1.34 Å, facing 2 S at 3.05 Å (S–H···S 125°, beyond van der Waals contact)", "S1": "4 La (2 at 2.88, 1 at 2.89 and 1 at 2.92 Å)", "S2": "1 H at 1.34 Å and 3 La (1 at 3.04 and 2 at 3.07 Å)"}, "lowest_mixture_of_other_formulas": [{"formula": "La(SH)3", "space_group": "P6_3/m", "share_of_atoms": 0.583, "formation_energy_eV_per_atom": -1.029, "structure_is_by_analogy": true}, {"formula": "La2S3", "space_group": "Pnma", "share_of_atoms": 0.417, "formation_energy_eV_per_atom": -2.517, "structure_is_from": "the Materials Project"}], "energy_above_that_mixture_meV_per_atom": 6}, "structure": {"cell": {"a": 5.568, "b": 4.491, "c": 7.571, "beta": 108.72}, "sites": [["La", "2e", 0.1724, 0.25, 0.3165], ["H", "2e", 0.5123, 0.25, 0.9269], ["S", "2e", 0.7261, 0.25, 0.4329], ["S", "2e", 0.7584, 0.25, 0.9395]], "relaxed_in": "r²SCAN", "before_relaxation": {"source": "a calculated one, made by putting other elements into a structure from the Materials Project or the Crystallography Open Database and relaxing it with the learned potential PET-OMat", "space_group": "P2_1/m", "cell": {"a": 5.561, "b": 4.499, "c": 7.615, "beta": 108.78}, "sites": [["La", "2e", 0.1719, 0.25, 0.3172], ["H", "2e", 0.513, 0.25, 0.924], ["S", "2e", 0.7261, 0.25, 0.4346], ["S", "2e", 0.7609, 0.25, 0.9374]]}}, "notes_on_the_results": {"notes": ["In a separate calculation of its elastic constants at 0 K, a strain lowered the structure's energy, so it came out mechanically unstable. These values are for it undistorted.", "Through its 7 S, La shares edges with 8 La, and corners with 2 La.", "No moments survive from a start with parallel spins.", "The band gap is indirect, from the zone-boundary point k = (0, 0, 0.5) to Γ. The least direct gap lies at Γ. Here k is in the reciprocal axes of the conventional cell."]}, "run_times": {"relaxation_and_ground_state": ["The learned potential PET-MAD, first guess at the structure, which DFT may not use (8 atoms): 11 s on 4 vCPUs (Intel Xeon).", "r²SCAN single point, 2 runs (8 atoms): 9 s (60 k-points, spin-polarised) and 15 s (210 k-points) on 4 vCPUs.", "r²SCAN relaxation (8 atoms, 60 k-points, 5 steps): 10 s on 4 vCPUs (Intel Xeon).", "r²SCAN single point with band energies, 2 runs (8 atoms, 60 k-points): 7 s (bands at 20 k-points) and 13 s (bands at 115 k-points) on 4 vCPUs.", "Together these used 4.3 vCPU-minutes."]}}